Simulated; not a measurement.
{"formula": "CaMg2(SO4)3", "space_group": "P6_3/m", "property": "quasiparticle band gap", "method": {"name": "G₀W₀ from r²SCAN, without phonons or spin–orbit coupling", "program": "dft", "known_error": "In our tests on 11 crystals to which it gave over 7 eV, G₀W₀ from r²SCAN missed the measured band gap by 0.45 eV on average and by up to 0.9, and was too wide in all five oxides and too narrow in three of four fluorides."}, "notes": ["Excitons absorb light below this gap: by some tens of meV in a covalent semiconductor, by up to several tenths of an eV in an oxide, and by 1 to 4 eV where molecular ions or separate groups, such as NO₂⁻ or VO₄³⁻, hold them.", "The DFT code gives the quasiparticle levels, and our own scripts extrapolate them in plane waves and k-points and interpolate them onto a denser mesh of k-points."], "structure": {"cell": {"a": 8.323, "c": 7.381}, "sites": [["Ca", "2b", 0, 0, 0], ["Mg", "4f", "1/3", "2/3", 0.0484], ["S", "6h", 0.3624, 0.033, 0.25], ["O", "6h", 0.0441, 0.203, 0.25], ["O", "6h", 0.1254, 0.5235, 0.25], ["O", "12i", 0.1442, 0.7052, 0.5854]], "relaxed_in": "r²SCAN", "starting_structure": "a calculated one from the Materials Project"}, "values": {"band_gap_eV": 9.76, "gap_type": "indirect, but nearly direct", "valence_top_at": "M", "conduction_bottom_at": "Γ", "least_direct_gap_eV": 9.86, "least_direct_gap_at": "Γ", "numerical_error_eV": 0.1, "quasiparticle_weight_at_valence_top": 0.82, "quasiparticle_weight_at_conduction_bottom": 0.88, "gap_between_the_same_states_in_r²SCAN_eV": 6.62, "gap_between_the_same_states_with_bare_exchange_eV": 16.7}, "ground_state": {"method": "r²SCAN", "program": "dft", "energy_above_hull_meV_per_atom": 6, "band_gap_eV": 6.62, "magnetic_order": "none"}, "notes_on_the_results": {"notes": ["On 12 k-points, with the screening and the empty bands cut off at 100 eV, G₀W₀'s gap is an unconverged 9.15 eV. Extrapolating the mesh, from 8 and 12 points, changes that by −0.01 eV. Extrapolating the basis, by runs with harder PAW files and cutoffs of up to 260 eV on a coarser mesh, and by a remainder that is fitted to higher cutoffs in small cells, changes it by +0.63 eV. The numerical error is about ±0.10 eV, mostly from the basis.", "Leaving out phonons usually makes so wide a gap wider than the real one, but G₀W₀ itself can fall short here, and the two errors then partly cancel: against measured gaps with the phonons' narrowing removed, G₀W₀ from r²SCAN was 0.3 eV too narrow in MgO and 0.9 in LiF."]}, "run_times": {"this_property": ["G₀W₀@r²SCAN quasiparticle energies with their ground state, 3 runs (36 atoms): from 25 s (2×2×2 k-mesh, 1,126 bands, 100 eV screening cutoff) to 37 s (2 k-points, 2,251 bands, 165 eV screening cutoff) on 16 vCPUs (AMD EPYC), summing to 89 s.", "G₀W₀@r²SCAN quasiparticle energies with their ground state, 2 runs (36 atoms, 2 k-points): 35 s (1,126 bands, 100 eV screening cutoff) and 59 s (1,202 bands, 105 eV screening cutoff) on 4 vCPUs (AMD EPYC).", "G₀W₀@r²SCAN quasiparticle energies with their ground state (36 atoms, 2 k-points, 4,336 bands, 260 eV screening cutoff): 69 s on 60 vCPUs (Intel Xeon).", "r²SCAN single point with band energies (36 atoms, 3×3×3 k-mesh, bands at 2 k-points): 15 s on 4 vCPUs (AMD EPYC).", "Together these used 1.7 vCPU-hours."]}}